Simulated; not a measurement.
{"series": "decomposition of an adsorbed fragment, as the top layers change (reaction: PH* → P* + H*; crystal: Si; face: (001)-2×1; cover of the other sites: none; site: the two atoms of one dimer, bridged)", "what_changes": "the top layers", "about": "These values are gathered from the members' own records, and the series may have further members that aren't given here. A pair of members is compared in the methods that have both. The methods disagree on it if two put it in opposite orders, each by more than any stated margin, and it's otherwise too close to tell if one is within that margin. Signs are counted likewise. A percentage is null where the mean size is within the margin. Agreement between methods doesn't show that they're right.", "quantities": [{"quantity": "the barrier from the lowest earlier minimum on the surface to the saddle, in eV", "methods_and_checks": ["Plane-wave PAW DFT on slabs in the DFT code, with no zero-point terms. A learned potential proposed the structures, r²SCAN+rVV10 converged them, and any other method is a single point on those. This sort of step missed our check against measurements. Against a barrier that we estimated from the measured lifetime of SiH₃ on Si(001) and an assumed prefactor, with zero-point terms added and the lowest of our mechanisms, r²SCAN+rVV10 was 0.34 eV too low (36% of its size). On the same structures the error was 0.34 eV (37%) in HSE06-D3(BJ), 0.53 eV (56%) in rev-vdW-DF2, 0.40 eV (43%) in RPBE. RPBE has no dispersion term, so can put a state that dispersion binds, as it does a large adsorbed molecule, far too high. The methods' agreement is therefore also counted without it."], "members": [{"member": "the crystal's own, bridging the two atoms of one dimer (Si and Si)", "note": "Its own record lists a doubt.", "r²SCAN+rVV10": 0.91, "HSE06-D3(BJ)": 1.09, "rev-vdW-DF2": 0.86, "RPBE": 0.89}, {"member": "with its top layer of Ge, bridging the two atoms of one dimer (Ge and Ge)", "note": "Its own record lists a doubt. ", "r²SCAN+rVV10": 1.4, "HSE06-D3(BJ)": 1.59, "rev-vdW-DF2": 1.34, "RPBE": 1.4}], "agreement": {"margin": 0.03, "all methods but RPBE": {"on_each_member's_sign": {"agree": 2, "disagree": 0}, "on_each_pair's_order": {"agree": 1, "disagree": 0}}, "all methods": {"on_each_member's_sign": {"agree": 2, "disagree": 0}, "on_each_pair's_order": {"agree": 1, "disagree": 0}}, "HSE06-D3(BJ) against r²SCAN+rVV10": {"on_each_member's_sign": {"agree": 2, "disagree": 0}, "on_each_pair's_order": {"agree": 1, "disagree": 0}, "mean_difference": 0.185, "mean_absolute_difference_as_percent_of_the_mean_size": 16.0, "mean_absolute_difference_in_changes_between_members_as_percent_of_their_mean_size": 2.0}, "rev-vdW-DF2 against r²SCAN+rVV10": {"on_each_member's_sign": {"agree": 2, "disagree": 0}, "on_each_pair's_order": {"agree": 1, "disagree": 0}, "mean_difference": -0.055, "mean_absolute_difference_as_percent_of_the_mean_size": 4.8, "mean_absolute_difference_in_changes_between_members_as_percent_of_their_mean_size": 2.0}, "RPBE against r²SCAN+rVV10": {"on_each_member's_sign": {"agree": 2, "disagree": 0}, "on_each_pair's_order": {"agree": 1, "disagree": 0}, "mean_difference": -0.01, "mean_absolute_difference_as_percent_of_the_mean_size": 0.9, "mean_absolute_difference_in_changes_between_members_as_percent_of_their_mean_size": 4.1}}}, {"quantity": "the largest rise on the whole way from the reactants to the products, any desorption included, in eV", "methods_and_checks": ["Plane-wave PAW DFT on slabs in the DFT code, with no zero-point terms. A learned potential proposed the structures, r²SCAN+rVV10 converged them, and any other method is a single point on those. This sort of step missed our check against measurements. Against a barrier that we estimated from the measured lifetime of SiH₃ on Si(001) and an assumed prefactor, with zero-point terms added and the lowest of our mechanisms, r²SCAN+rVV10 was 0.34 eV too low (36% of its size). On the same structures the error was 0.34 eV (37%) in HSE06-D3(BJ), 0.53 eV (56%) in rev-vdW-DF2, 0.40 eV (43%) in RPBE. RPBE has no dispersion term, so can put a state that dispersion binds, as it does a large adsorbed molecule, far too high. The methods' agreement is therefore also counted without it."], "members": [{"member": "the crystal's own, bridging the two atoms of one dimer (Si and Si)", "note": "Its own record lists a doubt.", "r²SCAN+rVV10": 0.91, "HSE06-D3(BJ)": 1.09, "rev-vdW-DF2": 0.86, "RPBE": 0.89}, {"member": "with its top layer of Ge, bridging the two atoms of one dimer (Ge and Ge)", "note": "Its own record lists a doubt. ", "r²SCAN+rVV10": 1.4, "HSE06-D3(BJ)": 1.59, "rev-vdW-DF2": 1.34, "RPBE": 1.4}], "agreement": {"margin": 0.03, "all methods but RPBE": {"on_each_member's_sign": {"agree": 2, "disagree": 0}, "on_each_pair's_order": {"agree": 1, "disagree": 0}}, "all methods": {"on_each_member's_sign": {"agree": 2, "disagree": 0}, "on_each_pair's_order": {"agree": 1, "disagree": 0}}, "HSE06-D3(BJ) against r²SCAN+rVV10": {"on_each_member's_sign": {"agree": 2, "disagree": 0}, "on_each_pair's_order": {"agree": 1, "disagree": 0}, "mean_difference": 0.185, "mean_absolute_difference_as_percent_of_the_mean_size": 16.0, "mean_absolute_difference_in_changes_between_members_as_percent_of_their_mean_size": 2.0}, "rev-vdW-DF2 against r²SCAN+rVV10": {"on_each_member's_sign": {"agree": 2, "disagree": 0}, "on_each_pair's_order": {"agree": 1, "disagree": 0}, "mean_difference": -0.055, "mean_absolute_difference_as_percent_of_the_mean_size": 4.8, "mean_absolute_difference_in_changes_between_members_as_percent_of_their_mean_size": 2.0}, "RPBE against r²SCAN+rVV10": {"on_each_member's_sign": {"agree": 2, "disagree": 0}, "on_each_pair's_order": {"agree": 1, "disagree": 0}, "mean_difference": -0.01, "mean_absolute_difference_as_percent_of_the_mean_size": 0.9, "mean_absolute_difference_in_changes_between_members_as_percent_of_their_mean_size": 4.1}}}, {"quantity": "the reaction energy, in eV", "methods_and_checks": ["Plane-wave PAW DFT on slabs in the DFT code, with no zero-point terms. A learned potential proposed the structures, r²SCAN+rVV10 converged them, and any other method is a single point on those. This sort of step missed our check against measurements. Against a barrier that we estimated from the measured lifetime of SiH₃ on Si(001) and an assumed prefactor, with zero-point terms added and the lowest of our mechanisms, r²SCAN+rVV10 was 0.34 eV too low (36% of its size). On the same structures the error was 0.34 eV (37%) in HSE06-D3(BJ), 0.53 eV (56%) in rev-vdW-DF2, 0.40 eV (43%) in RPBE. RPBE has no dispersion term, so can put a state that dispersion binds, as it does a large adsorbed molecule, far too high. The methods' agreement is therefore also counted without it."], "members": [{"member": "the crystal's own, bridging the two atoms of one dimer (Si and Si)", "note": "Its own record lists a doubt.", "r²SCAN+rVV10": -0.05, "HSE06-D3(BJ)": 0.12, "rev-vdW-DF2": 0.11, "RPBE": 0.11}, {"member": "with its top layer of Ge, bridging the two atoms of one dimer (Ge and Ge)", "note": "Its own record lists a doubt.", "r²SCAN+rVV10": 0.38, "HSE06-D3(BJ)": 0.46, "rev-vdW-DF2": 0.31, "RPBE": 0.4}], "agreement": {"margin": 0.03, "all methods but RPBE": {"on_each_member's_sign": {"agree": 1, "disagree": 1}, "on_each_pair's_order": {"agree": 1, "disagree": 0}}, "all methods": {"on_each_member's_sign": {"agree": 1, "disagree": 1}, "on_each_pair's_order": {"agree": 1, "disagree": 0}}, "HSE06-D3(BJ) against r²SCAN+rVV10": {"on_each_member's_sign": {"agree": 1, "disagree": 1}, "on_each_pair's_order": {"agree": 1, "disagree": 0}, "mean_difference": 0.125, "mean_absolute_difference_as_percent_of_the_mean_size": 58.1, "mean_absolute_difference_in_changes_between_members_as_percent_of_their_mean_size": 20.9}, "rev-vdW-DF2 against r²SCAN+rVV10": {"on_each_member's_sign": {"agree": 1, "disagree": 1}, "on_each_pair's_order": {"agree": 1, "disagree": 0}, "mean_difference": 0.045, "mean_absolute_difference_as_percent_of_the_mean_size": 53.5, "mean_absolute_difference_in_changes_between_members_as_percent_of_their_mean_size": 53.5}, "RPBE against r²SCAN+rVV10": {"on_each_member's_sign": {"agree": 1, "disagree": 1}, "on_each_pair's_order": {"agree": 1, "disagree": 0}, "mean_difference": 0.09, "mean_absolute_difference_as_percent_of_the_mean_size": 41.9, "mean_absolute_difference_in_changes_between_members_as_percent_of_their_mean_size": 32.6}}}]}